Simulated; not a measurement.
{"formula": "Ca9Fe2N8", "space_group": "C2/m", "property": "magnetic ground state among collinear orders", "method": {"name": "r²SCAN", "program": "dft", "known_error": "On insulators without a U in our tests, it told rightly whether a magnet has a net moment or is an antiferromagnet in 124 of 135, missed measured ordered moments by 0.4 μB on average, and gave an order to 9 of 22 that really have none. Its competing phases and elements may have used one too. Put on one zero, their energies agreed within 0.13 meV per atom in nine of ten, but about one magnetic run in fifty ended in another state."}, "notes": ["The moments are spins alone, and a site's is that within a sphere whose radius is about 0.4 of its atom's shortest bond.", "A label such as N2 counts that element's sites, in the structure's order."], "caution": "Some of these results are doubtful; see the notes after them.", "values": {"magnetic_order": "antiferromagnetic", "kind_of_order_is_decided_in_this_method": true, "net_moment_μB_per_formula_unit": 0.0, "site_moments_μB": {"Fe": [1.6, -1.6], "N2": [0.07, -0.07], "N3": [0.06, -0.06], "N4": [0.06, -0.06]}, "list_of_orders": [{"order": "the ground state's order (spins opposed in all of the Fe–Fe pairs at 4.90 Å, half at 4.99 Å, half at 5.01 Å and all at 6.60 Å)", "energy_meV_per_magnetic_atom": -53}, {"order": "spins opposed in none of the Fe–Fe pairs at 4.90 Å, none at 4.99 Å, none at 5.01 Å and all at 6.60 Å", "energy_meV_per_magnetic_atom": -44}, {"order": "spins opposed in none of the Fe–Fe pairs at 4.90 Å, all at 4.99 Å, all at 5.01 Å and all at 6.60 Å", "energy_meV_per_magnetic_atom": -37}, {"order": "spins opposed in all of the Fe–Fe pairs at 4.90 Å, half at 4.99 Å, half at 5.01 Å and none at 6.60 Å", "energy_meV_per_magnetic_atom": -21}, {"order": "parallel spins", "energy_meV_per_magnetic_atom": 0}]}, "structure": {"cell": {"a": 18.513, "b": 4.891, "c": 7.732, "beta": 111.42}, "sites": [["Ca", "2a", 0, 0, 0], ["Ca", "4i", 0.0866, 0, 0.485], ["Ca", "4i", 0.1732, 0, 0.9527], ["Ca", "4i", 0.3057, 0, 0.6795], ["Ca", "4i", 0.4616, 0, 0.2634], ["Fe", "4i", 0.308, 0, 0.3002], ["N", "4i", 0.0374, 0, 0.7467], ["N", "4i", 0.217, 0, 0.3151], ["N", "4i", 0.3177, 0, 0.0889], ["N", "4i", 0.3915, 0, 0.4983]], "relaxed_in": "r²SCAN", "starting_structure": "a calculated one from the Materials Project"}, "ground_state": {"method": "r²SCAN", "program": "dft", "energy_above_hull_meV_per_atom": 61}, "notes_on_the_results": {"notes": ["By their coarse meshes of k-points, the list's energies can be several meV off.", "Spins are opposed in all of the Fe–Fe pairs at 4.89 Å and in half at 4.99 Å. The spins form (110) layers 1.8 to 2.9 Å apart, two up and two down.", "This is the lowest state found from 16 collinear starts. The list's distances and energies, per Fe, are from rougher runs with fewer k-points, on the structure relaxed from parallel spins. With the two compared states relaxed and with the full k-points, this state lies 60 meV per Fe below parallel spins. The list leaves out further states, from −6.2 up.", "Calculated moments can open a gap as narrow as this crystal's in one that is really a metal, as r²SCAN's do in TaSe₂, though a real gap may also be wider."]}}